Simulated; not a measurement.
{"formula": "C20H10N4O2", "space_group": "P-1", "property": "effective masses", "method": {"name": "r²SCAN+rVV10 without spin–orbit coupling or phonons, as the bare bands' conductivity masses, averaged over each edge's carriers at 300 K", "program": "The DFT code and BoltzTraP2 26.3.1"}, "notes": ["A carrier's mass is the harmonic mean over directions.", "The distance to the next band is the least at one k-point, among the states within 0.1 eV of the edge.", "A density-of-states mass gives the effective density of states at 300 K, and can lie under the conductivity mass where a band isn't parabolic.", "Values are capped at 50 mₑ. A heavier mass is only rough, and the interpolation's noise can make it far too light.", "Coordinates of k are in the reciprocal axes of the conventional cell."], "caution": "The crystal's structure or ground state is in some doubt; see the notes after the results.", "structure": {"cell": {"a": 3.645, "b": 6.622, "c": 14.704, "alpha": 91.37, "beta": 97.24, "gamma": 94.98}, "sites": [["C", "2i", -0.0158, 0.0622, 0.1779], ["C", "2i", 0.0064, 0.3004, 0.3065], ["C", "2i", 0.0448, 0.6553, 0.5996], ["C", "2i", 0.0752, 0.8965, 0.7327], ["C", "2i", 0.0563, 0.5181, 0.456], ["C", "2i", 0.1189, 0.2148, 0.1247], ["C", "2i", 0.1416, 0.4559, 0.2533], ["C", "2i", 0.1929, 0.4124, 0.1628], ["C", "2i", 0.2371, 0.7213, 0.4587], ["C", "2i", 0.3207, 0.5716, 0.1081], ["H", "2i", 0.0788, 0.0897, 0.8518], ["H", "2i", 0.1821, 1.0188, 0.693], ["H", "2i", 0.1683, 0.1841, 0.0549], ["H", "2i", 0.2074, 0.6088, 0.2826], ["H", "2i", 0.345, 0.9357, 0.5701], ["O", "2i", 0.3884, 0.8216, 0.4015], ["N", "2i", 0.2135, 0.7966, 0.5473], ["N", "2i", 0.4214, 0.7019, 0.0637]], "relaxed_in": "r²SCAN+rVV10", "starting_structure": "a measured one from the Crystallography Open Database"}, "values": {"electron_mass_mₑ": 4.9, "electron_masses_by_direction_mₑ": {"at 13° from the normal to the ac plane": 3.2, "at 16° from the normal to the ab plane": 5.1, "at 17° from a": 9.1}, "electron_density_of_states_mass_mₑ": 3.8, "effective_density_of_conduction_states_at_300_K_per_cm3": 1.8e+20, "conduction_bottom_at": "zone-boundary point k = (0.5, 0, −0.5)", "distance_to_the_next_conduction_band_eV": 1.09, "hole_mass_mₑ": 3.5, "hole_masses_by_direction_mₑ": {"at 12° from the normal to the ac plane": 1.8, "at 11° from a": 3.6, "normal to the ab plane": "over 50"}, "hole_density_of_states_mass_mₑ": 3.5, "effective_density_of_valence_states_at_300_K_per_cm3": 1.6e+20, "valence_top_at": "zone-boundary point k = (0.5, 0, 0)", "distance_to_the_next_valence_band_eV": 1.53}, "ground_state": {"method": "r²SCAN+rVV10", "program": "dft", "energy_above_hull_meV_per_atom": 253, "magnetic_order": "none"}, "notes_on_the_results": {"notes": ["The valence band comes within 0.02 eV of its top at the zone-boundary point k = (0.5, 0, −0.5) too.", "Holes, whose edge lies at the zone-boundary point k = (0.5, 0, 0): 1.75 mₑ at 12° from the normal to the ac plane, 3.61 at 11° from a and 170 normal to the ab plane, with a harmonic mean of 3.51. Their band comes within 0.02 eV of that edge at the zone-boundary point k = (0.5, 0, −0.5), where the gap counts as direct. Their density-of-states mass, with all bands and valleys, is 3.47 mₑ. At the edge's own wavevector, the next band lies 1.75 eV lower. Among the states within 0.1 eV of the edge, that vertical distance falls to about 1.53 eV.", "The remaining notes are on the crystal's structure and ground state.", "Its volume ends 5% smaller than in the measured structure from which it began. The calculation leaves out thermal and zero-point expansion.", "In our tests on crystals of molecules, so narrow a gap in r²SCAN+rVV10 was typically 25 to 40% narrower than HSE06's, which may itself be too narrow."], "on_the_method": {"known_error": "We have no test on crystals of molecules or on bands as narrow as its electrons' and holes', whose masses depend strongly on the functional, and whose real carriers often hop as small polarons."}}, "run_times": {"this_property": ["r²SCAN+rVV10 single point with band energies, 5 runs (36 atoms, 32 k-points): from 7 s (bands at 7 k-points) to 34 s (bands at 320 k-points) on 16 vCPUs (AMD EPYC), summing to 86 s.", "BoltzTraP2, band interpolation and Boltzmann transport (36 atoms, 2 bands, 241 irreducible k-points): 5 s on 4 vCPUs (AMD EPYC).", "Together these used 23 vCPU-minutes."]}}